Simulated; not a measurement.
{"formula": "AlSb", "space_group": "F-43m", "property": "a dopant's or impurity's charge states, levels and formation energy", "of": {"defect": "Ag on Al's site"}, "series": ["Guests on Al's site in AlSb (F-43m)", "Ag on Al's site in different crystals"], "results": {"r²SCAN+rVV10": {"method": {"name": "r²SCAN+rVV10 supercell at one k-point, searched from several starting structures in PBEsol, corrected for its size, and set against HSE06's band edges, with the energies of the states that are stable or nearly so from a larger supercell of 128 atoms at four k-points", "program": "VASP 6.6.1 for the supercells and the alignment of the band edges, and our DFT code for the host's permittivities, gap in HSE06 and competing phases, with our own scripts for the search, the relaxations and the size correction", "known_error": "As it's run here, against 33 measured levels of 4d and 5d metals on a site (21 in Si or Ge), this method was 0.18 eV off on average, or 14% of the gap (35% at worst), and mostly too high, where guessing mid-gap is 26% off. Any that it didn't find in the gap (5) count as at its edge. That passed our mark. The tests of the method as it's run here weren't blind: the calculation, and our rules for which values count, were refined after results on those cases had been seen, though nothing was fitted to them. Formation energies were checked only for 8 interstitial 3d metals in Si, and were 0.43 eV (16%) from measured ones on average, and mostly too low.", "formation_energies": "They are VASP's, all raised by 0.06 eV, which is our DFT code's difference from it on single points at a charge of −2, each with its own elements. That is because VASP's PAW files here are lighter."}, "values": {"host_band_gap_in_HSE06_eV": 1.76, "stable_charges": [0, -1, -2], "transition_levels": [{"charges": "0/-1", "above_valence_band_eV": 0.52, "below_conduction_band_eV": 1.23}, {"charges": "-1/-2", "above_valence_band_eV": 0.67, "below_conduction_band_eV": 1.08}], "formation_energy_with_fermi_level_at_valence_band_top_eV": {"0": 1.88, "-1": 2.4, "-2": 3.08}, "formation_energy_with_fermi_level_in_mid_gap_eV": 1.32, "growth_for_these_energies": {"favours_the_defect": "most", "chemical_potentials_from_elements_at_0_K_eV": {"Ag": 0.0, "Al": -0.48}, "in_equilibrium_with": ["elemental Ag", "elemental Sb"]}, "unpaired_electrons": {"0": 2, "-1": 1, "-2": 0}}, "bader_charges": {"method": "Bader's partition of r²SCAN+rVV10's density in our DFT code, on VASP's structures and spins, in units of e. They are usually much smaller than formal charges.", "by_the_cell's_charge": {"0": {"guest": -0.11, "atom_that_it_replaces": 1.84, "nearest_neighbours": [{"element": "Sb", "count": 4, "mean_charge": -1.4, "in_the_perfect_crystal": -1.84}]}, "−1": {"guest": -0.14, "atom_that_it_replaces": 1.84, "nearest_neighbours": [{"element": "Sb", "count": 4, "mean_charge": -1.49, "in_the_perfect_crystal": -1.84}]}, "−2": {"guest": -0.16, "atom_that_it_replaces": 1.84, "nearest_neighbours": [{"element": "Sb", "count": 4, "mean_charge": -1.6, "in_the_perfect_crystal": -1.84}]}}}, "second_code": {"method": "Our DFT code repeated the stable states in r²SCAN+rVV10 as single points on VASP's structures and spins, with its own PAW files and its own energies of the elements. It then searched each for a lower electronic state, with the spin free and the atoms held. The structures, the band edges, any change in a larger supercell and any hydrogen-like estimate are taken from the first calculation, so those aren't checked.", "levels_above_valence_band": {"(0/−1)": {"VASP_eV": 0.52, "dft_eV": 0.52, "difference_as_percent_of_the_gap": 0.2}, "(−1/−2)": {"VASP_eV": 0.67, "dft_eV": 0.67, "difference_as_percent_of_the_gap": 0.0}}, "formation_energy_from_the_elements_in_mid_gap": {"VASP_eV": 1.74, "dft_eV": 1.8, "difference_as_percent": 3.6}, "search_by_charge": {"0": "It found no state more than 0.05 eV lower.", "−1": "It found no state more than 0.05 eV lower.", "−2": "It found no state more than 0.05 eV lower."}}}, "HSE06": {"method": {"name": "HSE06 supercell at one k-point, with the atoms relaxed from where r²SCAN+rVV10 left them after a search in PBEsol, and corrected for its size, with r²SCAN+rVV10's changes of energy in a larger supercell of 128 atoms at four k-points", "program": "Our DFT code, after the semilocal runs in VASP 6.6.1, with our own scripts for the search, the relaxations and the size correction", "known_error": "As it's run here, against 33 measured levels of 4d and 5d metals on a site (21 in Si or Ge), this method was 0.12 eV off on average, or 10% of the gap (32% at worst), and mostly too high, where guessing mid-gap is 26% off. Any that it didn't find in the gap (6) count as at its edge. That passed our mark. The tests of the method as it's run here weren't blind: the calculation, and our rules for which values count, were refined after results on those cases had been seen, though nothing was fitted to them."}, "values": {"host_band_gap_eV": 1.76, "stable_charges": [0, -1, -2], "further_charges_may_be_stable": true, "transition_levels": [{"charges": "0/-1", "above_valence_band_eV": 0.38, "below_conduction_band_eV": 1.38, "doubt": "One of its states may have a widely spread carrier, so it is less sure"}, {"charges": "-1/-2", "above_valence_band_eV": 0.76, "below_conduction_band_eV": 0.99, "doubt": "Its hole may be widely spread, which in so small a cell makes it too deep"}]}}, "DD-RSH-CAM": {"method": {"name": "DD-RSH-CAM supercell at one k-point, with the atoms relaxed from where r²SCAN+rVV10 left them after a search in PBEsol, and corrected for its size, with r²SCAN+rVV10's changes of energy in a larger supercell of 128 atoms at four k-points", "program": "Our DFT code, after the semilocal runs in VASP 6.6.1, with our own scripts for the search, the relaxations and the size correction", "known_error": "As it's run here, against 31 measured levels of 4d and 5d metals on a site (21 in Si or Ge), this method was 0.17 eV off on average, or 13% of the gap (32% at worst), and mostly too high, where guessing mid-gap is 25% off. Any that it didn't find in the gap (6) count as at its edge. That passed our mark. It gave no value for 2 more. The tests of the method as it's run here weren't blind: the calculation, and our rules for which values count, were refined after results on those cases had been seen, though nothing was fitted to them."}, "values": {"host_band_gap_eV": 1.79, "stable_charges": [0, -1, -2], "further_charges_may_be_stable": true, "transition_levels": [{"charges": "0/-1", "above_valence_band_eV": 0.44, "below_conduction_band_eV": 1.35, "doubt": "One of its states may have a widely spread carrier, so it is less sure"}, {"charges": "-1/-2", "above_valence_band_eV": 0.81, "below_conduction_band_eV": 0.98, "doubt": "Its hole may be widely spread, which in so small a cell makes it too deep"}]}}}, "agreement": "The functionals r²SCAN+rVV10, HSE06 and DD-RSH-CAM agree that this defect can turn negative (an acceptor level), and that it is stable at a charge of 0, −1 and −2. A level counts here however deep it is, and needn't dope the crystal. Further charges may be stable in HSE06 and DD-RSH-CAM. Of the levels that can be compared, (0/−1) differs most: r²SCAN+rVV10, HSE06 and DD-RSH-CAM put it 30%, 22% and 25% of the way up their gaps, and differ by 8% of the gap. These results aren't independent: the hybrids start from r²SCAN+rVV10's structures and spins, or from each other's, and try no other charge, and r²SCAN+rVV10 takes HSE06's band edges.", "formation_energy_from_the_elements_in_mid_gap": {"about": "The guest comes from its element at 0 K, and any atom that it replaces returns to its own, so no compound limits their chemical potentials. The Fermi level is in the middle of HSE06's gap, and each method has its own lowest charge there. The elements have r²SCAN's structures and magnetic orders in each method, but for weak moments and moves worth under 0.05 eV, and any change that r²SCAN found in a larger supercell is added in each. Unless it's noted otherwise, the r²SCAN and rev-vdW-DF2 values are VASP's, shifted by our DFT code's difference from it on single points in r²SCAN. The HSE06 value comes from the same code and supercells as its levels, with no dispersion forces. The rev-vdW-DF2 value comes from single points in VASP on r²SCAN's structures and spins, at each charge within 0.5 eV of the lowest in r²SCAN. HSE06's and rev-vdW-DF2's formation energies haven't been checked against measurements.", "r²SCAN+rVV10": {"program": "VASP, shifted towards our DFT code", "charge": -2, "energy_eV": 1.8}, "HSE06": {"program": "our DFT code", "charge": -2, "energy_eV": 1.58, "by_charge_with_fermi_level_at_valence_band_top_eV": {"0": 2.19, "−1": 2.57, "−2": 3.33}}, "rev-vdW-DF2": {"program": "VASP, shifted towards our DFT code", "charge": -2, "energy_eV": 1.62}, "agreement": {"on_the_sign": "they agree", "spread_eV": 0.22, "spread_as_percent_of_the_mean_size": 13}}, "explaining_quantities": {"about": "These are for the first supercell, and the charges that came out stable, except those whose energy is only an estimate. Each functional relaxes from the last one's structure, and stops once it's predicted to gain under 8 meV more (16 in r²SCAN, after its first step), so distances may be a few hundredths of an Å off its own minimum, or still the last one's. One k-point can split bonds that should be equal, by as much as 6% for a soft centre in a narrow gap, and so a splitting of that size doesn't show a real distortion. A guest's move off its site may be false too. Orbitals are Kohn–Sham ones at the supercell's one k-point, which misses the band edges, and count from that functional's own valence-band top with no correction for the cell's charge, so they aren't transition levels. The nearest atoms needn't all be bonded.", "host_band_edges_on_r²SCAN+rVV10's_structure_with_the_mean_potentials_aligned": {"r²SCAN+rVV10": {"valence_band_top_eV": 0.0, "conduction_band_bottom_eV": 1.42}, "HSE06": {"valence_band_top_eV": -0.26, "conduction_band_bottom_eV": 1.49}}, "host_static_permittivity_in_r²SCAN_principal_values": [11.5, 11.5, 11.5], "r²SCAN+rVV10": {"moments_and_shares": "within VASP's atomic spheres", "nearest_atoms_of_the_replaced_atom_Å": {"Sb": [2.67, 2.67, 2.67, 2.67]}, "by_charge": {"0": {"nearest_atoms_Å": {"Sb": [2.68, 2.7, 2.74, 2.74]}, "guest_off_its_site_Å": 0.02, "largest_move_of_a_host_atom_Å": 0.09, "the_cell's_moment_μB": 2, "moment_on_the_guest_μB": 0.16, "highest_filled_orbital": {"eV": 0.1, "percent_on_the_guest": 10}, "lowest_empty_orbital": {"eV": 0.17, "percent_on_the_guest": 21}}, "-1": {"nearest_atoms_Å": {"Sb": [2.66, 2.66, 2.71, 2.71]}, "guest_off_its_site_Å": 0.01, "largest_move_of_a_host_atom_Å": 0.07, "the_cell's_moment_μB": 1, "moment_on_the_guest_μB": 0.09, "highest_filled_orbital": {"eV": 0.22, "percent_on_the_guest": 15}, "lowest_empty_orbital": {"eV": 0.51, "percent_on_the_guest": 19}}, "-2": {"nearest_atoms_Å": {"Sb": [2.66, 2.66, 2.68, 2.68]}, "guest_off_its_site_Å": 0.01, "largest_move_of_a_host_atom_Å": 0.06, "the_cell's_moment_μB": 0, "highest_filled_orbital": {"eV": 0.46, "percent_on_the_guest": 21}, "lowest_empty_orbital": {"eV": 1.8, "percent_on_the_guest": 1}}}}, "HSE06": {"moments_and_shares": "Hirshfeld's and Voronoi's, in our DFT code", "nearest_atoms_of_the_replaced_atom_Å": {"Sb": [2.67, 2.67, 2.67, 2.67]}, "by_charge": {"+1": {"is_settled": false, "nearest_atoms_Å": {"Sb": [2.68, 2.71, 2.78, 2.78]}, "guest_off_its_site_Å": 0.01, "largest_move_of_a_host_atom_Å": 0.12, "the_cell's_moment_μB": 1, "moment_on_the_guest_μB": 0.16, "highest_filled_orbital": {"eV": -0.19, "percent_on_the_guest": 12}, "lowest_empty_orbital": {"eV": 0.31, "percent_on_the_guest": 8}}, "0": {"nearest_atoms_Å": {"Sb": [2.69, 2.71, 2.77, 2.77]}, "guest_off_its_site_Å": 0.03, "largest_move_of_a_host_atom_Å": 0.1, "the_cell's_moment_μB": 2, "moment_on_the_guest_μB": 0.26, "highest_filled_orbital": {"eV": 0.03, "percent_on_the_guest": 6}, "lowest_empty_orbital": {"eV": 0.44, "percent_on_the_guest": 15}}, "-1": {"nearest_atoms_Å": {"Sb": [2.67, 2.67, 2.72, 2.72]}, "guest_off_its_site_Å": 0.0, "largest_move_of_a_host_atom_Å": 0.09, "the_cell's_moment_μB": 1, "moment_on_the_guest_μB": 0.13, "highest_filled_orbital": {"eV": 0.15, "percent_on_the_guest": 8}, "lowest_empty_orbital": {"eV": 0.74, "percent_on_the_guest": 13}}, "-2": {"no_atom_moved_in_this_functional": true, "nearest_atoms_Å": {"Sb": [2.66, 2.66, 2.68, 2.68]}, "guest_off_its_site_Å": 0.01, "largest_move_of_a_host_atom_Å": 0.06, "the_cell's_moment_μB": 0, "highest_filled_orbital": {"eV": 0.38, "percent_on_the_guest": 12}, "lowest_empty_orbital": {"eV": 2.14, "percent_on_the_guest": 0}}}}, "DD-RSH-CAM": {"moments_and_shares": "Hirshfeld's and Voronoi's, in our DFT code", "nearest_atoms_of_the_replaced_atom_Å": {"Sb": [2.67, 2.67, 2.67, 2.67]}, "by_charge": {"+1": {"is_settled": false, "nearest_atoms_Å": {"Sb": [2.69, 2.72, 2.79, 2.79]}, "guest_off_its_site_Å": 0.01, "largest_move_of_a_host_atom_Å": 0.13, "the_cell's_moment_μB": 1, "moment_on_the_guest_μB": 0.15, "highest_filled_orbital": {"eV": -0.17, "percent_on_the_guest": 11}, "lowest_empty_orbital": {"eV": 0.45, "percent_on_the_guest": 13}}, "0": {"nearest_atoms_Å": {"Sb": [2.7, 2.72, 2.78, 2.78]}, "guest_off_its_site_Å": 0.02, "largest_move_of_a_host_atom_Å": 0.1, "the_cell's_moment_μB": 2, "moment_on_the_guest_μB": 0.23, "highest_filled_orbital": {"eV": 0.03, "percent_on_the_guest": 5}, "lowest_empty_orbital": {"eV": 0.55, "percent_on_the_guest": 14}}, "-1": {"nearest_atoms_Å": {"Sb": [2.68, 2.68, 2.73, 2.73]}, "guest_off_its_site_Å": 0.01, "largest_move_of_a_host_atom_Å": 0.09, "the_cell's_moment_μB": 1, "moment_on_the_guest_μB": 0.11, "highest_filled_orbital": {"eV": 0.15, "percent_on_the_guest": 8}, "lowest_empty_orbital": {"eV": 0.84, "percent_on_the_guest": 12}}, "-2": {"nearest_atoms_Å": {"Sb": [2.67, 2.68, 2.69, 2.69]}, "guest_off_its_site_Å": 0.01, "largest_move_of_a_host_atom_Å": 0.06, "the_cell's_moment_μB": 0, "highest_filled_orbital": {"eV": 0.37, "percent_on_the_guest": 11}, "lowest_empty_orbital": {"eV": 2.17, "percent_on_the_guest": 0}}}}}, "structure": {"host": {"relaxed_in": "r²SCAN+rVV10", "relaxed_by": "our DFT code", "cell": {"a": 6.158}, "sites": [["Al", "4a", 0, 0, 0], ["Sb", "4c", 0.25, 0.25, 0.25]], "starting_structure": "a measured one from the Crystallography Open Database"}, "defect_in_r²SCAN+rVV10": {"supercell_vectors_Å": [[9.237, 0.0, -9.237], [0.0, 9.237, -9.237], [9.237, 9.237, 0.0]], "the_16_nearest_atoms_from_the_guest_by_charge_Å": {"0": [["Sb", 1.57, 1.48, 1.58], ["Sb", -1.59, 1.48, -1.59], ["Sb", 1.57, -1.59, -1.58], ["Sb", -1.58, -1.59, 1.57], ["Al", -3.06, 3.04, 0.0], ["Al", 3.06, 3.03, 0.03], ["Al", -0.01, 3.04, -3.06], ["Al", 0.03, 3.03, 3.07], ["Al", 3.09, -3.08, 0.02], ["Al", 0.01, -3.08, 3.09], ["Al", 3.09, 0.01, -3.08], ["Al", -3.08, 0.01, 3.09], ["Al", -3.09, -3.09, 0.0], ["Al", 0.0, -3.09, -3.09], ["Al", 3.1, 0.0, 3.1], ["Al", -3.11, -0.02, -3.1]], "-1": [["Sb", 1.54, 1.53, 1.54], ["Sb", -1.54, 1.54, -1.54], ["Sb", -1.53, -1.61, 1.55], ["Sb", 1.54, -1.61, -1.54], ["Al", -3.04, 0.01, 3.05], ["Al", 3.05, 0.01, -3.04], ["Al", -3.06, 0.05, -3.06], ["Al", 3.06, 0.05, 3.06], ["Al", 3.06, 3.07, 0.05], ["Al", -3.05, 3.08, -0.04], ["Al", 0.05, 3.07, 3.06], ["Al", -0.04, 3.08, -3.06], ["Al", -3.08, -3.08, 0.01], ["Al", 0.02, -3.08, -3.08], ["Al", 3.09, -3.09, 0.0], ["Al", 0.0, -3.09, 3.09]], "-2": [["Sb", 1.54, 1.53, 1.53], ["Sb", -1.54, 1.53, -1.54], ["Sb", -1.55, -1.54, 1.55], ["Sb", 1.55, -1.54, -1.55], ["Al", 0.04, 3.04, 3.06], ["Al", 3.06, 3.05, 0.04], ["Al", 3.05, 0.04, 3.05], ["Al", -0.05, 3.05, -3.06], ["Al", -3.05, 0.04, -3.06], ["Al", -3.06, 3.05, -0.05], ["Al", -3.06, -3.07, 0.05], ["Al", -0.05, -3.07, 3.06], ["Al", 3.06, -3.07, -0.05], ["Al", 0.06, -3.07, -3.06], ["Al", 3.07, -0.06, -3.07], ["Al", -3.07, -0.06, 3.07]]}}}, "notes": {"on all the methods": ["Charges from +2 to −4 were calculated, in a supercell of 54 atoms whose images lie 13.1 Å apart. There, at one mean-value k-point, away from Γ, VASP relaxed 36 defect structures with PBEsol, and then, with r²SCAN+rVV10, the best at each charge that the defect held. A relaxation stops, often at its first step in the second functional, once it is predicted to gain under 4 meV more in the first or 8 meV in the second (16 after its first step), and that gain is counted. One that runs out of steps may have up to 50 meV left. The size correction (after Kumagai and Oba) uses a static permittivity of 11.5. Of the structures in PBEsol, 16 began from random distortions, at charges of +1, 0, −1 and −2. Where PBEsol left other forms near the best there, the lowest few were relaxed in r²SCAN+rVV10 too. That stage found no clearly lower state that is counted.", "Only the nearest neighbours are listed, so longer bonds may be left out.", "Every value leaves out spin–orbit coupling, which in r²SCAN+rVV10 narrows the host's gap by 0.21 eV (14%).", "The host was relaxed with its symmetry kept. On a coarser k-mesh that both codes took, VASP's gap with the supercell's PAW files differs from our DFT code's in HSE06 by +0.052 eV (+3.0%), and in DD-RSH-CAM by +0.204 eV (+11.4%). The conduction-band bottom is set by our DFT code's gap, so depths below it from VASP's cells would change by as much against VASP's own.", "DD-RSH-CAM's share of exact exchange comes from the electronic permittivity in r²SCAN, and wasn't made self-consistent. Fitted to the screening in the random-phase approximation on r²SCAN's bands, its inverse range is 1.14 Å⁻¹.", "The search can still miss a lower structure. In 91 settled defects of a random sample, twelve further random starting structures at each charge that they held lowered the least energy at some Fermi level by over 0.1 eV in 11, in r²SCAN's first supercell. The median of those falls was 0.4 eV (17% of the gap), and the largest 1.9 eV. Counting unstable charges too, 27 of 424 states fell by over 0.1 eV. This record's values include no such further random structures.", "To scale any error here, 0.1 eV is 5.7% of this crystal's gap in HSE06. The tests and other runs of ours that the methods' notes cite mostly used earlier builds of the programs."], "on r²SCAN+rVV10": ["Aligned by the mean electrostatic potential, HSE06's valence-band top lies 0.26 eV below r²SCAN+rVV10's, and its conduction-band bottom 0.07 eV above r²SCAN+rVV10's, whose gap is 1.42 eV with the supercell's settings. Unless it is said below, a deep level stays put while those edges move, so its depth changes by that edge's shift.", "With r²SCAN+rVV10, VASP also relaxed the states that are stable or nearly so in a larger supercell, of 128 atoms whose images lie 17.4 Å apart, and corrected them likewise. That changed their energies by +0.09 eV at +1, +0.06 eV at 0, +0.06 eV at −1 and −0.08 eV at −2. In that cell they and the perfect crystal were last relaxed with four k-points in place of one, which by itself changed their energies by up to 0.01 eV, except that a state with a trapped or a widely spread carrier kept one, and takes that change from a state without it. The results include those changes, while the structures and the relaxation that follows a capture are the first cell's. Any other charge takes the change of the nearest one that was repeated. Counting from the valence-band top, the first cell alone gave (0/−1) at 0.52 eV; (−1/−2) at 0.81 eV. A still larger cell might move (−1/−2) by up to as much again, either way.", "At a charge of 0 and −1 the hole has a wide orbital made of the band's own states, so that hole's energy is counted from the valence-band top, and moves with it from r²SCAN to HSE06.", "At a charge of −2, it has 4 Sb at 2.67 Å, where Al had 4 Sb at 2.67 Å. At a charge of −1, with one unpaired electron and 67% of the atoms' spin on three Sb and one Ag, it has 4 Sb at 2.66 to 2.71 Å, where Al had 4 Sb at 2.67 Å. At a charge of 0, with two unpaired electrons and 59% of the atoms' spin on three Sb and one Ag, it has 4 Sb at 2.68 to 2.74 Å, where Al had 4 Sb at 2.67 Å.", "The following capture's numbers are only for information, and aren't settled, since a carrier has a wide orbital, which so small a cell confines. At a charge of −1 the defect can capture an electron from the conduction-band bottom, which frees 1.08 eV. The atoms then move, by 1.8 amu^½ Å in mass-weighted distance, and give 0.12 eV to phonons, so the emission peaks at 0.96 eV. Of that relaxation, 0.02 eV is the correction for the cell's size, mostly for the ions' polarisation beyond it. The motion and its forces are only those within the cell. By the forces that set off that motion, the phonons' mean energy is 32 meV, and so the Huang–Rhys factor is 3.8. That makes the band 0.15 eV wide at half its height in the cold, and 0.20 eV at 300 K. The two states' parabolas cross 1.9 eV up, which is the classical barrier to capture without light. Any error in HSE06's gap passes into these energies.", "Where Ag has a partly filled d or f shell, its levels are less sure, since r²SCAN misplaces such a shell.", "These further numbers aren't settled. At a charge of −1 the search for a trapped hole found one that is bound by 1.07 eV, but only 22% of it lies on its leading atom. The distortion that traps the hole costs 0.12 eV, so that its light would peak at 0.57 eV.", "With the Fermi level at the valence-band top, the formation energy is 2.57 eV at a charge of +2 and 2.15 eV at +1. By these runs those charges are never stable, and in a larger cell the defect may not keep them.", "With the Fermi level less than 0.22 eV below the conduction-band bottom its energy is below zero, so it would form until it had pushed the Fermi level back.", "The charge −1 is stable by only 0.08 eV, which is within this method's error, so it may not be stable at all.", "The chemical potentials rest on energies at 0 K in r²SCAN+rVV10, by our DFT code, of the elements, the host and any competing phases, each relaxed within its symmetry and searched for lower magnetic states in small cells. Those phases were picked from lists of known and predicted crystals by earlier calculations and learned potentials' estimates, so one may have been missed. Unmeasured cells that seem to be only the host with a little of the guest weren't counted."], "on HSE06": ["Our DFT code then relaxed the perfect cell and six of the defect's structures in HSE06, on the same lattice but without dispersion forces. The perfect cell's atoms hardly moved. The valence-band top is the perfect cell's highest level, moved by HSE06's step from its k-point to the true top, and the gap of 1.8 eV is HSE06's by our DFT code.", "A carrier is widely spread in the hybrid. In so small a cell such a hole's exchange with itself and the size correction tend to make its level too deep, and it may really be shallow. The levels beside a charge of +1 aren't settled.", "A charge of +1 isn't counted, since its last carriers are probably the band's own, which only so small a cell holds near the defect.", "At each structure's end our DFT code searched for a lower electronic state, with the net spin free. The atoms were held in that search, so it can miss a state that is lower only once they have moved. For the states that count it found none more than 0.03 eV lower.", "With r²SCAN+rVV10, VASP also relaxed the states that are stable or nearly so in a larger supercell, of 128 atoms whose images lie 17.4 Å apart, and corrected them likewise. That changed their energies by +0.09 eV at +1, +0.06 eV at 0, +0.06 eV at −1 and −0.08 eV at −2. In that cell they and the perfect crystal were last relaxed with four k-points in place of one, which by itself changed their energies by up to 0.01 eV, except that a state with a trapped or a widely spread carrier kept one, and takes that change from a state without it. HSE06 wasn't run in that cell, and its energies at those charges are given the same changes. A still larger cell might move a level by up to as much again, either way. Any other charge takes the change of the nearest one that was repeated.", "As the Fermi level rises through the gap, the defect's charge seems to go from +1 to 0, then −1, then −2. (+1/0) isn't settled, and came out 0.02 eV above the valence-band top and 1.73 eV below the conduction-band bottom. (0/−1) lies 0.38 eV above the valence-band top and 1.38 eV below the conduction-band bottom. (−1/−2) lies 0.76 eV above the valence-band top and 0.99 eV below the conduction-band bottom.", "Counting from the valence-band top, the study from r²SCAN+rVV10's energies, in the same gap, has (0/−1) at 0.52 eV; (−1/−2) at 0.67 eV.", "At a charge of −2, it has 4 Sb at 2.67 Å, where Al had 4 Sb at 2.67 Å. At a charge of −1, with one unpaired electron and 57% of the atoms' spin on two Sb and one Ag, it has 4 Sb at 2.67 to 2.72 Å, where Al had 4 Sb at 2.67 Å. At a charge of 0, with two unpaired electrons and 57% of the atoms' spin on three Sb and one Ag, it has 4 Sb at 2.69 to 2.77 Å, where Al had 4 Sb at 2.67 Å. At a charge of +1, with one unpaired electron and 58% of the atoms' spin on three Sb and one Ag, it has 4 Sb at 2.68 to 2.78 Å, where Al had 4 Sb at 2.67 Å.", "The defect's own relaxation in HSE06 gained 0.05 eV at +2, 0.02 eV at +1, 0.01 eV at 0, 0.00 eV at −1 and 0.00 eV at −2. At a charge of +1 a carrier has a wide orbital, which in so small a cell gains up to 0.08 eV too much by exchange with itself, so it may be bound that much less.", "The following capture's numbers are only for information, and aren't settled, since a carrier has a wide orbital, which so small a cell confines. At a charge of −1 the defect can capture an electron from the conduction-band bottom, which frees 0.99 eV. The atoms then move, by 2.0 amu^½ Å in mass-weighted distance, and give 0.14 eV to phonons, so the emission peaks at 0.86 eV. Of that relaxation, 0.03 eV is the correction for the cell's size, mostly for the ions' polarisation beyond it. The motion and its forces are only those within the cell. By the forces that set off that motion, the phonons' mean energy is 32 meV, and so the Huang–Rhys factor is 4.4. That makes the band 0.16 eV wide at half its height in the cold, and 0.21 eV at 300 K. The two states' parabolas cross 1.3 eV up, which is the classical barrier to capture without light. Any error in HSE06's gap passes into these energies.", "Where Ag has a partly filled d or f shell, its levels are less sure, since its starting structures and spins come from semilocal functionals, and a hybrid too can misplace such a shell.", "These further numbers aren't settled. Another state at a charge of 0 isn't counted, since a carrier has a wide orbital, which in so small a cell gains too much by exchange with itself. If it is counted, then by HSE06's own states, at +2, +1, 0, −1 and −2, (0/−1) lies 0.42 eV above the valence-band top. The energy of a hole in a wide orbital depends on the cell. At its one k-point, the perfect crystal's highest filled level lies 0.14 eV below the valence-band top, and the hole gains up to 0.08 eV by exchange with itself.", "The search can miss holes that are trapped on separate anions, and the hybrid was given a further start for them only where its notes say so, on one choice of atoms. So a state with several holes may lie lower than any here, by some tenths of an eV or more, which would move or add levels on the valence band's side."], "on DD-RSH-CAM": ["Our DFT code then relaxed the perfect cell and six of the defect's structures in DD-RSH-CAM, on the same lattice but without dispersion forces. The perfect cell's atoms hardly moved. The valence-band top is the perfect cell's highest level, moved by DD-RSH-CAM's step from its k-point to the true top, and the gap of 1.8 eV is DD-RSH-CAM's by our DFT code. DD-RSH-CAM's share of exact exchange falls from 100% at short range to 10% at long range, which is the inverse of the crystal's electronic permittivity, and is half way between at 0.4 Å.", "A carrier is widely spread in the hybrid. In so small a cell such a hole's exchange with itself and the size correction tend to make its level too deep, and it may really be shallow. The levels beside a charge of +1 aren't settled.", "A charge of +1 isn't counted, since its last carriers are probably the band's own, which only so small a cell holds near the defect.", "At each structure's end our DFT code searched for a lower electronic state, with the net spin free. The atoms were held in that search, so it can miss a state that is lower only once they have moved. For the states that count it found none more than 0.03 eV lower.", "With r²SCAN+rVV10, VASP also relaxed the states that are stable or nearly so in a larger supercell, of 128 atoms whose images lie 17.4 Å apart, and corrected them likewise. That changed their energies by +0.09 eV at +1, +0.06 eV at 0, +0.06 eV at −1 and −0.08 eV at −2. In that cell they and the perfect crystal were last relaxed with four k-points in place of one, which by itself changed their energies by up to 0.01 eV, except that a state with a trapped or a widely spread carrier kept one, and takes that change from a state without it. DD-RSH-CAM wasn't run in that cell, and its energies at those charges are given the same changes. A still larger cell might move a level by up to as much again, either way. Any other charge takes the change of the nearest one that was repeated.", "As the Fermi level rises through the gap, the defect's charge seems to go from +1 to 0, then −1, then −2. (+1/0) isn't settled, and came out 0.10 eV above the valence-band top and 1.69 eV below the conduction-band bottom. (0/−1) lies 0.44 eV above the valence-band top and 1.35 eV below the conduction-band bottom. (−1/−2) lies 0.81 eV above the valence-band top and 0.98 eV below the conduction-band bottom.", "Counting from the valence-band top, the study from r²SCAN+rVV10's energies, in HSE06's gap of 1.8 eV, has (0/−1) at 0.52 eV; (−1/−2) at 0.67 eV. That puts (0/−1) 1.24 eV and (−1/−2) 1.08 eV below HSE06's conduction-band bottom.", "At a charge of −2, it has 4 Sb at 2.68 Å, where Al had 4 Sb at 2.67 Å. At a charge of −1, with one unpaired electron and 56% of the atoms' spin on two Sb and one Ag, it has 4 Sb at 2.68 to 2.73 Å, where Al had 4 Sb at 2.67 Å. At a charge of 0, with two unpaired electrons and 56% of the atoms' spin on three Sb and one Ag, it has 4 Sb at 2.70 to 2.78 Å, where Al had 4 Sb at 2.67 Å. At a charge of +1, with one unpaired electron and 57% of the atoms' spin on three Sb and one Ag, it has 4 Sb at 2.69 to 2.79 Å, where Al had 4 Sb at 2.67 Å.", "The defect's own relaxation in DD-RSH-CAM gained 0.06 eV at +2, 0.02 eV at +1, 0.02 eV at 0, 0.01 eV at −1 and 0.00 eV at −2. At a charge of +1 a carrier has a wide orbital, which in so small a cell gains up to 0.16 eV too much by exchange with itself, so it may be bound that much less.", "The following capture's numbers are only for information, and aren't settled, since a carrier has a wide orbital, which so small a cell confines. At a charge of −1 the defect can capture an electron from the conduction-band bottom, which frees 0.98 eV. The atoms then move, by 2.0 amu^½ Å in mass-weighted distance, and give 0.14 eV to phonons, so the emission peaks at 0.85 eV. Of that relaxation, 0.03 eV is the correction for the cell's size, mostly for the ions' polarisation beyond it. The motion and its forces are only those within the cell. By the forces that set off that motion, the phonons' mean energy is 31 meV, and so the Huang–Rhys factor is 4.3. That makes the band 0.15 eV wide at half its height in the cold, and 0.21 eV at 300 K. The two states' parabolas cross 1.3 eV up, which is the classical barrier to capture without light. Any error in DD-RSH-CAM's gap passes into these energies.", "Where Ag has a partly filled d or f shell, its levels are less sure, since its starting structures and spins come from semilocal functionals, and a hybrid too can misplace such a shell.", "These further numbers aren't settled. Another state at a charge of 0 isn't counted, since a carrier has a wide orbital, which in so small a cell gains too much by exchange with itself. If it is counted, then by DD-RSH-CAM's own states, at +2, +1, 0, −1 and −2, (+1/0) lies 0.06 eV above the valence-band top, and (0/−1) lies 0.48 eV above the valence-band top. The energy of a hole in a wide orbital depends on the cell. At its one k-point, the perfect crystal's highest filled level lies 0.14 eV below the valence-band top, and the hole gains up to 0.16 eV by exchange with itself.", "The search can miss holes that are trapped on separate anions, and the hybrid was given a further start for them only where its notes say so, on one choice of atoms. So a state with several holes may lie lower than any here, by some tenths of an eV or more, which would move or add levels on the valence band's side."]}, "run_times": ["HSE06 single point, with a search for lower states, in our DFT code (54 atoms): 14 s on one H200.", "HSE06 relaxation, with a search for lower states, in our DFT code (54 atoms): 13 s on one H200.", "HSE06 band edges of the host in our DFT code (2 atoms): 6 s on 16 vCPUs (AMD EPYC).", "HSE06 relaxation, with a search for lower states, in our DFT code, 6 runs (54 atoms): 278 to 2,127 s each on 8 vCPUs (AMD EPYC, Intel Xeon).", "DD-RSH-CAM single point, with a search for lower states, in our DFT code (54 atoms): 16 s on one H200.", "DD-RSH-CAM relaxation, with a search for lower states, in our DFT code (54 atoms): 10 s on one H200.", "DD-RSH-CAM band edges of the host in our DFT code (2 atoms): 7 s on 16 vCPUs (AMD EPYC).", "DD-RSH-CAM relaxation, with a search for lower states, in our DFT code, 6 runs (54 atoms): 422 to 1,951 s each on 8 vCPUs (AMD EPYC, Intel Xeon).", "HSE06 single point, with a search for lower states, in our DFT code (54 atoms): 102 s on 8 vCPUs (AMD EPYC).", "DD-RSH-CAM single point, with a search for lower states, in our DFT code (54 atoms): 112 s on 8 vCPUs (AMD EPYC).", "HSE06 single point of a reference in our DFT code, 2 runs (1 atoms): 9 s each on 8 vCPUs (AMD EPYC).", "r²SCAN+rVV10 single point, with a search for lower states, in our DFT code, 4 runs (54 atoms): 72 to 230 s each on 8 vCPUs (AMD EPYC, Intel Xeon).", "r²SCAN+rVV10 single point of a reference in our DFT code, 2 runs (1 atoms): 4 s each on 8 vCPUs (AMD EPYC)."]}